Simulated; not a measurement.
{"formula": "FeO", "space_group": "C2/c", "property": "surface energy and band edges", "of": {"face": "(1 1 -1)", "termination": "O, with 2 Fe at 1.14 Å beneath it as cut"}, "method": {"name": "r²SCAN+U (U = 2.5 eV on Fe) on a slab, with HSE06 for the band edges that are marked so", "program": "dft", "known_error": "Magnets with a gap are untested, and on ten faces of other crystals ionisation energies were on average 0.8 eV too low in r²SCAN and 0.4 eV off in HSE06, and up to 1.7 and 1.1 too low. No slab in those tests had a U."}, "notes": ["Those differ slightly, which adds to the error of any difference between the runs, and can by itself fail a check.", "The slab was started in the crystal's magnetic order, and no other was tried at the face.", "The band edges are the crystal's own, and leave out the face's states in the gap.", "The moments are sizes, for each element's outermost atoms, however deep those lie. Each is within a sphere whose radius is about 0.4 of its atom's shortest bond, so a change in that bond at the face changes the value by that alone.", "The cut breaks 36.8 Fe–O (2.24 to 2.25 Å) bonds per nm², for the two new faces together.", "The slab is bare and stoichiometric. A learned potential (PET-OMat) chose its cut and starting positions, from which r²SCAN+U relaxed it, with its middle held. A reconstruction may have been missed.", "The remaining notes are on the crystal's structure and ground state.", "In our tests on oxides, the gap in r²SCAN with a U missed measured ones by 0.5 eV on average, and was about as often too wide as too narrow.", "r²SCAN+U can choose the wrong magnetic order, or give one to a crystal that really has none.", "With a U, an order of the d orbitals can distort a crystal far more than it really does."], "caution": "Some of these results are doubtful; see the notes after them.", "values": {"surface_energy_J_per_m2": 1.39, "ionisation_energy_eV": 5.81, "electron_affinity_eV": 4.02, "ionisation_energy_hse06_eV": 5.94, "electron_affinity_hse06_eV": 3.69, "gap_at_face_eV": 1.3, "empty_surface_states_below_conduction_bottom_eV": 0.49, "tensile_surface_stress_averaged_over_directions_N_per_m": 0.3, "outer_atoms_move_out_from_slab_middle_A": {"O": -0.18}, "moment_within_spheres_of_topmost_atoms_μB": {"Fe": 3.18}, "their_moment_within_spheres_in_the_crystal_μB": {"Fe": 3.39}}, "structure": {"cell": {"a": 5.416, "b": 3.06, "c": 5.362, "beta": 112.07}, "sites": [["Fe", "4c", 0.25, 0.25, 0], ["O", "4e", 0, 0.2037, 0.25]], "relaxed_in": "r²SCAN+U (U = 2.5 eV on Fe)", "starting_structure": "a calculated one from the Materials Project", "slab": {"atoms": 56, "thickness_A": 17.7, "surface_cell": {"a": 6.02, "b": 6.22, "gamma": 60.5}}}, "ground_state": {"method": "r²SCAN+U", "program": "dft", "energy_above_hull_meV_per_atom": 10, "magnetic_order": "antiferromagnetic"}, "notes_on_the_results": {"notes": ["In HSE06 the crystal and the slab may have their open shells in different states, so its band edges are less sure.", "In the slab's middle, the orbitals that have a U started from the crystal's own filling. Near its faces they went on from a thinner slab's, which had started from that too. The free atoms were slightly shaken. Some or all of the outer Fe ions ended in another filling than the crystal's. The outer ions' other fillings weren't searched, and one may lie lower.", "The remaining notes are on the crystal's structure and ground state.", "The crystal's relaxation began in space group C2/m with 4 atoms in the primitive cell, and didn't keep that symmetry.", "The lowest calculated mixture of competing phases rests on the fitted energy of Fe, with which that metal's compounds are usually off by 0.1 eV for each of its atoms, and seldom by over 0.3. Alloys and other metal-rich compounds of Fe are left out in r²SCAN+U, and one of them might lower the mixture."]}, "run_times": {"this_property": ["The learned potential PET-OMat, first guess at the structure, which DFT may not use (8 atoms): 9 s on 4 vCPUs (Intel Xeon).", "The learned potential PET-OMat, screening and relaxations of candidate slabs, 3 runs (at most 96 atoms): from 31 s (1 face) to 2.5 min (14 faces) on 16 vCPUs (AMD EPYC), summing to 3.7 min.", "r²SCAN+U relaxation in a fixed cell, 8 runs (spin-polarised): from 17 s (8 atoms, 160 k-points, 5 steps) to 2.6 min (64 atoms, 9 k-points, cell with vacuum, 6 steps) on 16 vCPUs (AMD EPYC), summing to 8.6 min.", "r²SCAN+U single point, 4 runs (spin-polarised): from 9 s (8 atoms, 160 k-points) to 31 s (24 atoms, 8 k-points, cell with vacuum) on 4 vCPUs (AMD EPYC), summing to 63 s.", "r²SCAN+U single point, 8 runs (spin-polarised, cell with vacuum): from 15 s (40 atoms, 4 k-points) to 88 s (64 atoms, 16 k-points) on 16 vCPUs, summing to 6.2 min.", "r²SCAN+U single point with band energies, 3 runs (spin-polarised, cell with vacuum): from 1.8 min (40 atoms, 28 k-points, bands at 38 k-points) to 2.8 min (64 atoms, 16 k-points, bands at 20 k-points) on 16 vCPUs (AMD EPYC), summing to 6.8 min.", "r²SCAN+U single point with band energies (8 atoms, 84 k-points, bands at 1 k-point, spin-polarised): 9 s on 4 vCPUs (AMD EPYC).", "HSE06 single point with band energies (8 atoms, 84 k-points, bands at 1 k-point, spin-polarised): 14 s on 16 vCPUs (AMD EPYC).", "PBEsol+U single point, 2 runs (8 atoms, 45 k-points, spin-polarised): 3 to 5 s each on 4 vCPUs (AMD EPYC 9R45).", "PBEsol+U search for the lowest filling of the orbitals (8 atoms, 45 k-points, spin-polarised, light settings): 3 s on 4 vCPUs (AMD EPYC).", "HSE06 single point with band energies (8 atoms, 84 k-points, bands at 1 k-point, spin-polarised): 65 s on 16 vCPUs (AMD EPYC).", "HSE06 single point, with its SCF unconverged, 3 runs (spin-polarised, cell with vacuum): from 82 s (24 atoms, 8 k-points) to 4.9 min (40 atoms, 4 k-points) on 16 vCPUs (AMD EPYC), summing to 10 min.", "HSE06 single point, 3 runs (spin-polarised, cell with vacuum): from 10 min (24 atoms, 8 k-points) to 45 min (40 atoms, 4 k-points) on 16 vCPUs (AMD EPYC), summing to 97 min.", "r²SCAN+U relaxation in a fixed cell, with its SCF unconverged (40 atoms, 9 k-points, spin-polarised, cell with vacuum): 5.3 min on 16 vCPUs (AMD EPYC).", "r²SCAN+U relaxation in a fixed cell (40 atoms, 9 k-points, spin-polarised, cell with vacuum, 6 steps): 28 min on 16 vCPUs (AMD EPYC).", "Together these used 45 vCPU-hours.", "These runs were for 3 cuts of its faces together."]}}